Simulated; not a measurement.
{"formula": "SnGe", "space_group": "F-43m", "property": "vacancy", "of": {"defect": "Sn vacancy", "charge": 0}, "method": {"name": "r²SCAN supercell, relaxed in a fixed cell", "program": "dft", "known_error": "In 25 pure metals the vacancy's energy was 0.3 eV from the measured one on average and up to 1.1 eV off; no alloy or metallic compound was checked, and of magnetic compounds only two oxides, whose O vacancies were 0.3 and 0.9 eV too high."}, "notes": ["The values leave out spin–orbit coupling.", "The remaining notes are on the crystal's structure and ground state.", "r²SCAN puts grey tin, the reference for Sn, about 0.1 eV per atom too far below white tin, the metal (against the real difference in Mehl et al., arXiv:2010.07168). So a metal's formation energy can be about 0.1 eV too high for each Sn atom, as our fit to measured intermetallics also finds, with a wide scatter. That changes its energy above the hull only where elemental Sn is a competing phase."], "caution": "The crystal's structure or ground state is in some doubt; see the notes after the results.", "structure": {"cell": {"a": 6.129}, "sites": [["Sn", "4a", 0, 0, 0], ["Ge", "4c", 0.25, 0.25, 0.25]], "relaxed_in": "r²SCAN", "starting_structure": "a calculated one from the Alexandria database"}, "values": {"formation_energy_with_its_atom_put_in_its_element_eV": null, "element_as": null, "change_of_net_moment_muB": null}, "ground_state": {"method": "r²SCAN", "program": "dft", "energy_above_hull_meV_per_atom": 30, "magnetic_order": "none"}, "notes_on_the_results": {"notes": ["Its energy isn't settled. The electrons or holes that it frees crowd the bands of so small a supercell, which can make its energy far too high. In a supercell of 54 atoms that repeats every 13.0 Å, the calculation gave 2.90 eV for the vacancy, against grey Sn (space group Fd-3m). A lone vacancy's energy in this crystal may be very different, so nothing here counts as a value. A learned potential (PET-OMat) gave DFT its first guess.", "The remaining notes are on the crystal's structure and ground state.", "Only estimates put some other structures of this formula higher, so one may still be lower. They rest partly on a stored DFT result in the DFT code's r²SCAN+rVV10, shifted by a fit to the scale of the DFT code's r²SCAN, and partly on a structure that a learned potential relaxed, and DFT didn't.", "The ground state's bands, in r²SCAN, touch or overlap only slightly, and that functional can close a real gap."]}, "run_times": {"this_property": ["The learned potential PET-OMat, relaxations of a supercell with a vacancy (53 atoms, 1 defect position): 25 s on 16 vCPUs (Intel Xeon).", "r²SCAN relaxation in a fixed cell, 2 runs (2×2×2 k-mesh): 23 s (54 atoms, 4 steps) and 28 s (53 atoms, 5 steps) on 16 vCPUs (AMD EPYC).", "r²SCAN relaxation in a fixed cell (53 atoms, 2×2×2 k-mesh, 5 steps): 2.1 min on 4 vCPUs (Intel Xeon Platinum 8124M).", "r²SCAN single point, 3 runs: from 2 s (2 atoms, 6×6×6 k-mesh) to 37 s (53 atoms, 2×2×2 k-mesh) on 4 vCPUs (Intel Xeon 6975P-C), summing to 44 s.", "r²SCAN single point (53 atoms, 5×5×5 k-mesh): 68 s on 16 vCPUs (AMD EPYC).", "Together these used 50 vCPU-minutes.", "Its runs, timed or not, include those on the perfect crystal, but not any shared ones behind its element's energy."]}}